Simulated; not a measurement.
{"material": "Al0.67Sc0.33N with Mg on 2.08% of the cation sites and Ti on 2.08% of the cation sites, stress-free", "wanted": "its permittivity, stiffness and piezoelectric constants", "series": ["Al0.67Sc0.33N with 1 X on cation sites and 1 Ti on cation sites, in a cell of 48 formula units, stress-free: the element X changes", "Al0.67Sc0.33N with 1 Mg on cation sites and 1 X on cation sites, in a cell of 48 formula units, stress-free: the element X changes", "Al0.67Sc0.33N with n Mg on cation sites and n Ti on cation sites, in a cell of 48 formula units, stress-free: the number n changes"], "method": "Plane-wave PAW DFT in our DFT code, at 0 K, in a neutral periodic cell of 48 formula units, Al30Sc16TiMgN48, with a smooth cutoff centred at 570 eV (510 in HSE06). Structures were searched with the learned potential PET-MAD, and relaxed on the forces of r²SCAN+rVV10. The cations are in one fixed quasi-random arrangement. The cell's a and c are relaxed, and it keeps its hexagonal shape. Values in r²SCAN, PBEsol, LDA and HSE06 are each relaxed again in that functional, on its own lattice. Gaps are between the last filled and the first empty level on four k-points that include Γ, after a search for lower electronic states. Optical permittivities and Born charges are by perturbation theory, on k-points that our DFT code refines. The ions' harmonic response, the stiffness and the Berry phases are by finite differences on the k-point (¼, ¼, ¼), and in HSE06 on those four points.", "definitions": "Permittivities are relative and at fixed strain, stiffnesses are at fixed field, and piezoelectric constants are the proper ones. All are those of one domain, with no part from moving walls, hopping defects or a change of phase. Axis 3 is c, from a cation to the anion that it bonds along c, and the tensors are averaged about it. d33f = e33/C33 and e31f = e31 − e33·C13/C33 are a clamped film's, kt² = e33²/(e33² + ε₀·ε33·C33), and the sound speed is the longitudinal one at open circuit. The effective polar frequency is that at which one vibration with all the Born charges' strength would give the ions' part of the permittivity. The shifts are means along axis 3, for a field or a strain along it, and linearity is tested only there. Coordinations are Hoppe's effective ones.", "known_errors": ["Mean errors of r²SCAN+rVV10 against measurements at room temperature, with marks that were set beforehand: undoped wurtzites' stiffness, 5% on 15 values (mark 10%); undoped wurtzites' piezoelectric constants, 17% on 6 values (mark 20%); undoped wurtzites' static permittivity, 8% on 5 values (mark 15%); AlScN's stiffness, 5% on 14 values (mark 10%) and 8% on 6 changes with doping (mark 50%); AlScN's piezoelectric constants e, 10% on 11 values (mark 20%) and 22% on 2 changes with doping (mark 50%); AlScN's piezoelectric constants d, 13% on 7 values (mark 30%); d33 in wurtzite alloys other than AlScN, 57% on 4 values (mark 30%), which misses; their gain in d33, 37% on 6 changes with doping (mark 50%); AlN alloys' coupling, 36% on 7 values (mark 30%) and 65% on 2 changes with doping (mark 50%), which misses; AlN alloys' sound speed, 6% on 5 values (mark 7%) and 20% on 3 changes with doping (mark 50%); AlN alloys' static permittivity, 19% on 8 values (mark 20%); wurtzites' optical permittivity, 12% on 11 values (mark 10%) and 37% on 5 changes with doping (mark 50%), which misses.", "For AlN and its alloys alone, the sizes were off by these amounts: static permittivity −35 to +15% (9 values); constants e −13 to +24% (14 values); constants d −22 to +28% (9 values); coupling −4 to +94% (7 values); stiffness −16 to +14% (19 values); optical permittivity −6 to −3% (3 values).", "Most alloys' measured values are films' or resonators', and laboratories differ by up to about half, so that error may not all be the method's. Strained films, GaN's piezoelectric constants and hosts other than AlN, GaN and ZnO weren't checked against measurements.", "Against denser k-meshes, in three alloys, the semilocal permittivities, stiffnesses and e33 moved by 0.2% at most, and the shears' e by under 2%.", "In 8 polar cells VASP, along our DFT code's patterns of shifts, differed on average by 12.6% in the ions' part of ε33, 1.2% in e33 and 0.3% in C33.", "In 12 nitride alloys, the standard deviation between two or three quasi-random arrangements was 0 to 8% in e33, 1 to 12% in d33f and 0 to 5% in ε33."], "phases": {"wurtzite": {"static_permittivity_33": {"r²SCAN+rVV10": 13.44, "r²SCAN": 13.37, "PBEsol": 14.52, "LDA": 14.43, "HSE06": 13.25}, "static_permittivity_11": {"r²SCAN+rVV10": 9.58, "r²SCAN": 9.62, "PBEsol": 10.15, "LDA": 9.97, "HSE06": 9.38}, "optical_permittivity_33": {"r²SCAN+rVV10": 5.33, "r²SCAN": 5.3, "PBEsol": 5.85, "LDA": 5.8, "HSE06": 5.05}, "optical_permittivity_11": {"r²SCAN+rVV10": 5.05, "r²SCAN": 5.03, "PBEsol": 5.49, "LDA": 5.45, "HSE06": 4.8}, "e33_C_per_m2": {"r²SCAN+rVV10": 2.64, "r²SCAN": 2.52, "PBEsol": 2.83, "LDA": 3.03, "HSE06": 2.64}, "e31_C_per_m2": {"r²SCAN+rVV10": -0.73, "r²SCAN": -0.69, "PBEsol": -0.76, "LDA": -0.81, "HSE06": -0.7}, "e15_C_per_m2": {"r²SCAN+rVV10": -0.23, "r²SCAN": -0.22, "PBEsol": -0.23, "LDA": -0.24, "HSE06": -0.22}, "d33_pm_per_V": {"r²SCAN+rVV10": 25.7, "r²SCAN": 23.0, "PBEsol": 35.2, "LDA": 40.2, "HSE06": 25.6}, "d31_pm_per_V": {"r²SCAN+rVV10": -9.1, "r²SCAN": -8.1, "PBEsol": -12.3, "LDA": -13.9, "HSE06": -9.0}, "d15_pm_per_V": {"r²SCAN+rVV10": -2.2, "r²SCAN": -2.2, "PBEsol": -2.4, "LDA": -2.4, "HSE06": -2.1}, "d33f_pm_per_V": {"r²SCAN+rVV10": 13.39, "r²SCAN": 12.48, "PBEsol": 16.4, "LDA": 17.47, "HSE06": 13.44}, "e31f_C_per_m2": {"r²SCAN+rVV10": -2.52, "r²SCAN": -2.32, "PBEsol": -2.93, "LDA": -3.27, "HSE06": -2.5}, "thickness_coupling_kt2_percent": {"r²SCAN+rVV10": 22.9, "r²SCAN": 21.0, "PBEsol": 26.6, "LDA": 29.3, "HSE06": 23.2}, "C33_GPa": {"r²SCAN+rVV10": 197, "r²SCAN": 202, "PBEsol": 173, "LDA": 174, "HSE06": 196}, "C11_GPa": {"r²SCAN+rVV10": 308, "r²SCAN": 306, "PBEsol": 291, "LDA": 305, "HSE06": 310}, "C12_GPa": {"r²SCAN+rVV10": 151, "r²SCAN": 147, "PBEsol": 149, "LDA": 160, "HSE06": 149}, "C13_GPa": {"r²SCAN+rVV10": 134, "r²SCAN": 131, "PBEsol": 132, "LDA": 141, "HSE06": 133}, "C44_GPa": {"r²SCAN+rVV10": 103, "r²SCAN": 102, "PBEsol": 97, "LDA": 102, "HSE06": 104}, "sound_speed_along_c_km_per_s": {"r²SCAN+rVV10": 8.68, "r²SCAN": 8.69, "PBEsol": 8.32, "LDA": 8.39, "HSE06": 8.68}, "gap_eV": {"r²SCAN+rVV10": 3.28, "r²SCAN": 3.29, "PBEsol": 2.9, "LDA": 2.87, "HSE06": 4.33}, "lattice_constants_A": {"r²SCAN+rVV10": [3.274, 4.987], "r²SCAN": [3.276, 5.007], "PBEsol": [3.282, 4.961], "LDA": [3.259, 4.902], "HSE06": [3.275, 4.988]}, "what_explains_them_in_r²SCAN+rVV10": {"c_over_a": 1.523, "mean_u": 0.3966, "least_and_most_buckling_of_a_column_A": [0.33, 0.62], "volume_per_cation_site_A3": 23.15, "density_g_per_cm3": 3.397, "by_element": {"Al": {"coordination": 4.0, "bond_A": 1.906, "bader_charge_e": 2.49, "born_charge_11_33_e": [2.65, 2.77], "shift_against_N_pm_per_MV_per_cm": 0.28, "shift_against_N_pm_per_percent_of_strain": 1.1}, "Sc": {"coordination": 4.0, "bond_A": 2.075, "bader_charge_e": 1.88, "born_charge_11_33_e": [2.99, 3.26], "shift_against_N_pm_per_MV_per_cm": 0.45, "shift_against_N_pm_per_percent_of_strain": 2.28}, "Mg": {"coordination": 4.0, "bond_A": 2.061, "bader_charge_e": 1.69, "born_charge_11_33_e": [1.83, 1.95], "shift_against_N_pm_per_MV_per_cm": 0.34, "shift_against_N_pm_per_percent_of_strain": 1.45}, "Ti": {"coordination": 4.0, "bond_A": 1.948, "bader_charge_e": 2.05, "born_charge_11_33_e": [3.47, 4.17], "shift_against_N_pm_per_MV_per_cm": 0.43, "shift_against_N_pm_per_percent_of_strain": 1.84}, "N": {"coordination": 3.8, "bond_A": 1.949, "bader_charge_e": -2.26, "born_charge_11_33_e": [-2.77, -2.95]}}, "largest_shear_stress_that_the_held_shape_leaves_GPa": 0.4, "effective_polar_frequency_11_33_per_cm": [610, 485], "ions'_part_of_the_permittivity_33": {"linear": 8.11, "between fields of ±1 MV/cm": 8.1}, "with_the_ions_clamped": {"e33_C_per_m2": -0.52, "C33_GPa": 356}, "ions'_part_of_e33_C_per_m2": {"linear": 3.16, "between strains of ±0.5%": 3.16}}}}, "changes": {"from": "AlN with Sc on 33.3% of the cation sites, stress-free", "the wurtzite phase's static permittivity along c": {"r²SCAN+rVV10": 0.51, "r²SCAN": 0.48, "PBEsol": 0.61, "LDA": 0.67, "HSE06": 0.47, "methods_agree_on_the_sign": "yes"}, "the wurtzite phase's e33, in C/m²": {"r²SCAN+rVV10": 0.12, "r²SCAN": 0.11, "PBEsol": 0.14, "LDA": 0.18, "HSE06": 0.11, "methods_agree_on_the_sign": "yes"}, "the wurtzite phase's d33 with its plane clamped, in pm/V": {"r²SCAN+rVV10": 1.33, "r²SCAN": 1.16, "PBEsol": 1.88, "LDA": 2.18, "HSE06": 1.27, "methods_agree_on_the_sign": "yes"}, "the wurtzite phase's thickness coupling kt², in %": {"r²SCAN+rVV10": 1.9, "r²SCAN": 1.7, "PBEsol": 2.6, "LDA": 2.9, "HSE06": 1.8, "methods_agree_on_the_sign": "yes"}, "the wurtzite phase's C33, in GPa": {"r²SCAN+rVV10": -12, "r²SCAN": -11, "PBEsol": -12, "LDA": -13, "HSE06": -12, "methods_agree_on_the_sign": "yes"}}, "r²SCAN+rVV10_structure_of_the_wurtzite_phase": {"cell_A": [[9.823, 0.0, 0.0], [0.0, 11.342, 0.0], [0.0, 0.0, 9.973]], "fractional_positions": {"Al": "0.9990 0.0098 0.0028; 0.1664 0.2436 0.0019; 0.9977 0.1604 0.2515; 0.9937 0.0063 0.5036; 0.1529 0.2533 0.5029; 0.9970 0.1663 0.7542; 0.1656 0.4108 0.7569; 0.1588 0.9256 0.2557; 0.9936 0.4972 0.5107; 0.9960 0.6719 0.7448; 0.1605 0.9220 0.7512; 0.3331 0.1693 0.2627; 0.5070 0.4090 0.2584; 0.5105 0.2488 0.4998; 0.3394 0.4960 0.0087; 0.5020 0.7473 0.9991; 0.5098 0.9202 0.2589; 0.5132 0.7507 0.5058; 0.5044 0.9126 0.7466; 0.8327 0.2442 0.0002; 0.6690 0.1616 0.2582; 0.6737 0.9975 0.5044; 0.8326 0.2446 0.5044; 0.6717 0.1608 0.7491; 0.6588 0.4985 0.9991; 0.8354 0.9215 0.2578; 0.6742 0.5038 0.5041; 0.8305 0.7510 0.5087; 0.6712 0.6725 0.7547; 0.8388 0.9226 0.7476", "Sc": "0.1598 0.4090 0.2388; 0.9965 0.4957 0.9829; 0.1626 0.7565 0.9994; 0.1583 0.7547 0.4928; 0.3340 0.9988 0.0050; 0.5014 0.2525 0.0015; 0.3364 0.9987 0.4841; 0.3297 0.1646 0.7339; 0.5021 0.4174 0.7402; 0.3390 0.6733 0.2417; 0.3307 0.4946 0.4857; 0.3335 0.6682 0.7464; 0.6699 0.9984 0.9967; 0.8301 0.4095 0.2540; 0.8336 0.7571 0.9913; 0.6697 0.6696 0.2443", "Mg": "0.9934 0.6696 0.2557", "Ti": "0.8302 0.4120 0.7411", "N": "0.9968 0.0026 0.1946; 0.1656 0.2293 0.1931; 0.9938 0.1675 0.4435; 0.1437 0.4119 0.4473; 0.9999 0.0066 0.6931; 0.1463 0.2552 0.6928; 0.9992 0.1726 0.9448; 0.1821 0.4069 0.9521; 0.9909 0.4999 0.1856; 0.1650 0.7663 0.2099; 0.9830 0.6568 0.4675; 0.1483 0.9304 0.4429; 0.0002 0.4988 0.7120; 0.1545 0.7596 0.7065; 0.9994 0.6664 0.9325; 0.1544 0.9316 0.9411; 0.3380 0.0033 0.2260; 0.5023 0.2446 0.2141; 0.3306 0.1862 0.4578; 0.5210 0.4117 0.4527; 0.3341 0.9842 0.6967; 0.5167 0.2418 0.6906; 0.3260 0.1698 0.9422; 0.4982 0.4257 0.9456; 0.3468 0.4884 0.2060; 0.5053 0.7689 0.1865; 0.3480 0.6754 0.4566; 0.5212 0.9096 0.4476; 0.3175 0.4918 0.6928; 0.5164 0.7526 0.6945; 0.3411 0.6587 0.9638; 0.5004 0.9028 0.9350; 0.6693 0.0027 0.2072; 0.8325 0.2341 0.1911; 0.6713 0.1622 0.4494; 0.8321 0.4114 0.4700; 0.6697 0.9986 0.6976; 0.8332 0.2418 0.6948; 0.6758 0.1703 0.9370; 0.8128 0.4052 0.9342; 0.6565 0.4904 0.1882; 0.8327 0.7683 0.1953; 0.6717 0.6654 0.4549; 0.8362 0.9171 0.4521; 0.6804 0.5124 0.6945; 0.8320 0.7565 0.7038; 0.6575 0.6588 0.9458; 0.8487 0.9307 0.9342"}}, "run_times": ["one phase's search with PET-MAD, and its r²SCAN+rVV10 relaxations in our DFT code, 2 runs (96 atoms): 244 to 435 s each on 8 vCPUs (Intel Xeon).", "r²SCAN+rVV10 relaxations and responses to fields and strains, for 1 phase, in our DFT code (96 atoms): 2,809 s on 8 vCPUs (Intel Xeon).", "the phases relaxed again in r²SCAN, in our DFT code, with steps from PET-MAD (96 atoms): 69 s on 8 vCPUs (Intel Xeon).", "r²SCAN relaxations and responses to fields and strains, for 1 phase, in our DFT code (96 atoms): 535 s on 16 vCPUs (AMD EPYC).", "the phases relaxed again in PBEsol, in our DFT code, with steps from PET-MAD (96 atoms): 44 s on 8 vCPUs (AMD EPYC).", "PBEsol relaxations and responses to fields and strains, for 1 phase, in our DFT code (96 atoms): 295 s on 16 vCPUs (Intel Xeon).", "the phases relaxed again in LDA, in our DFT code, with steps from PET-MAD (96 atoms): 46 s on 8 vCPUs (AMD EPYC).", "LDA relaxations and responses to fields and strains, for 1 phase, in our DFT code (96 atoms): 427 s on 16 vCPUs (Intel Xeon).", "HSE06 relaxations and responses to fields and strains, for 1 phase, in our DFT code (96 atoms): 142 s on one H100."]}